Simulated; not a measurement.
{"formula": "TiNbSi2P2", "space_group": "P4mm", "property": "electric field gradients and quadrupole couplings", "method": {"name": "r²SCAN", "program": "dft", "known_error": "In our tests on 74 crystals, 83 quadrupole couplings of various elements lay typically 10% from the measured ones, and within 25% four times in five, though small ones can be far off."}, "notes": ["The gradients are for atoms at rest. Vzz is the tensor's principal value of largest size. A coupling is the size of eQVzz/h, for the isotope's tabulated quadrupole moment Q (Stone, IAEA, INDC(NDS)-0833, 2021). A site's number counts its element's sites in the structure's order."], "caution": "Some of these results are doubtful; see the notes after them.", "structure": {"cell": {"a": 3.405, "c": 7.733}, "sites": [["Ti", "1a", 0, 0, 0], ["Nb", "1b", 0.5, 0.5, 0.4649], ["Si", "2c", 0.5, 0, 0.7347], ["P", "1a", 0, 0, 0.3344], ["P", "1b", 0.5, 0.5, 0.119]], "relaxed_in": "r²SCAN", "starting_structure": "a calculated one from the Open Quantum Materials Database"}, "values": {"sites": {"Ti": {"Vzz_1e21_V_per_m2": -1.43, "asymmetry": 0.0, "isotope": "49Ti", "quadrupole_coupling_size_MHz": 8.57, "highest_NQR_line_MHz": 1.84}, "Nb": {"Vzz_1e21_V_per_m2": -3.19, "asymmetry": 0.0, "Vzz_axis": "along c (towards a neighbouring P)", "isotope": "93Nb", "quadrupole_coupling_size_MHz": 24.7, "highest_NQR_line_MHz": 4.12}, "Si": {"Vzz_1e21_V_per_m2": -3.52, "asymmetry": 0.12}, "P1": {"Vzz_1e21_V_per_m2": -1.72, "asymmetry": 0.0}, "P2": {"Vzz_1e21_V_per_m2": 1.64, "asymmetry": 0.0}}}, "ground_state": {"method": "r²SCAN", "program": "dft", "energy_above_hull_meV_per_atom": 84, "magnetic_order": "none"}, "notes_on_the_results": {"notes": ["By Löwdin's projections, Nb's d orbitals hold 4.38 electrons, and dxy + dx²−y² − (dxz + dyz)/2 − dz² is −0.05, with z along the axis of Vzz. These counts move charge from anions to cations, so they compare only between sites with like neighbours, and to about 0.03 electron. A positive imbalance makes Vzz more positive, but uneven p orbitals, which aren't counted, often outweigh it.", "At Ti, Si, P1 and P2, a coarser mesh of k-points may change the gradient by up to a quarter, or by 0.04 × 10²¹ V/m² where it is small."]}, "run_times": {"this_property": ["r²SCAN single point with electric field gradients (6 atoms, 4,536 k-points): 12 s on 16 vCPUs (AMD EPYC).", "r²SCAN single point with electric field gradients (6 atoms, 2,028 k-points): 19 s on 4 vCPUs (AMD EPYC).", "r²SCAN single point (6 atoms, 968 k-points): 16 s on 4 vCPUs (AMD EPYC).", "Together these used 5.5 vCPU-minutes."]}}